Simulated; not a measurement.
{"material": "ZnSe₀.₈₁₂₅Te₀.₁₈₇₅/Si₀.₀₆₂₅Ge₀.₉₃₇₅ on GaAs(110)", "family": "junctions between semiconductors of different families", "design": {"substrate": "GaAs", "face": "110", "first": "ZnSe0.8125Te0.1875", "second": "Si0.0625Ge0.9375"}, "junction": "ZnSe₀.₈₁₂₅Te₀.₁₈₇₅/Si₀.₀₆₂₅Ge₀.₉₃₇₅ on GaAs(110)", "substrate": "GaAs", "face": "110", "method": "VASP. Each layer is strained to the substrate's lattice and relaxed in r²SCAN+rVV10. Its band edges are HSE06's, plus the shift that spin–orbit coupling gives the valence edge in r²SCAN. A superlattice of the two, relaxed in r²SCAN, lines them up. An alloy's conduction edge is the centre of its lowest unfolded valley. Its valence edge comes from the centre of its cell's three top levels, split again by the standard three-band formula, with its parents' calculated splitting under this strain and the cell's own strength of spin–orbit coupling.", "check_against_measurements": {"summary": "Against 14 measured junctions between families, the barrier for holes missed by 0.38 eV on average and by up to 0.75. Ten have germanium or its tin alloy as one side, six of them from one laboratory, and all ten steps came out too large in size. Only two join a III–V to a II–VI, and both came out about 0.2 eV too small. The other two, with silicon and copper chloride, came out 0.6 eV too small, and silicon-rich layers were left out of these rules after that was seen. Ten were measured on (001), where the offset depends on the interface's make-up, and all were calculated on (110). Barriers for electrons missed by 0.34 on average, their changes were no better than predicting none, and the gaps weren't scored.", "properties": {"barrier for holes": {"bar": "missed, with values 0.38 eV off on average against a bar of 0.34, though its error in a change is 0.17 where predicting no change has 0.49", "least_change_taken_as_resolved": "0.65 eV"}}, "failed": {"barrier for electrons": "an error in a change of 0.34 eV, against a bar of 0.17 and 0.33 for predicting no change"}}, "limits": "The atoms are at rest and the interfaces abrupt. Each layer is taken as coherent and uniform, whether or not it could be grown so. This method's gaps are mostly too small, by up to about 0.3 eV in cubic III–V compounds, 0.5 in cubic II–VI ones and 0.9 in ZnO, so it can close a narrow gap that is really open. Real interfaces between families mix and dope each other, which is left out. Against the centre of the top levels in cells of 256 atoms, in r²SCAN without spin–orbit coupling, an alloy's valence edge was mostly within 0.04 eV, but up to 0.12 too low in alloys of very unlike anions, whose highest, partly localised level lay up to 0.18 above it. The small cell also mixes the valleys, so the conduction edge can lie 0.3 eV above the cell's lowest level, and is then uncertain by about 0.1.", "definition": "A barrier is the step in energy that a carrier meets in passing from the first layer into the second, as the mean of the superlattice's two interfaces. For electrons it is the second layer's conduction edge less the first's, and for holes the first layer's valence edge less the second's.", "barriers_eV": {"HSE06": {"electrons": -0.167, "holes": -1.182}, "HSE06 with spin–orbit coupling": {"electrons": -0.167, "holes": -1.117}}, "alignment_as_calculated": "of type I, with both carriers in the second layer, though its smaller barrier is near enough to zero for the method's error to change the type", "first_layer": {"material": "ZnSe0.8125Te0.1875", "cell": "one special quasirandom structure of 32 atoms", "unstrained_a_by_Vegards_law_A": 5.73, "mean_strain_in_plane_percent": -1.38, "strain_along_growth_axis_percent": 1.09, "mean_tensile_stress_in_plane_GPa": -1.7, "mean_bond_lengths_A": {"Zn–Se": 2.444, "Zn–Te": 2.58}, "band_gap_eV": {"HSE06": 2.167, "HSE06 with spin–orbit coupling": 2.02}, "HSE06_valleys_above_conduction_edge_eV": {"Γ": [0.0], "L": [1.19, 1.19, 0.96, 0.96], "X": [1.27, 1.27, 1.11], "Δ": [1.38, 1.38, 1.21]}, "splitting_of_top_two_valence_bands_from_its_parents_under_this_strain_eV": 0.093, "small_cells_own_highest_level_above_the_valence_edge_eV": 0.115, "structure_before_relaxing": {"cell_A": [[7.992, 0.0, 0.0], [0.0, 11.302, 0.0], [0.0, 0.0, 8.171]], "symbols": ["Zn", "Se", "Zn", "Se", "Zn", "Se", "Zn", "Se", "Zn", "Se", "Zn", "Se", "Zn", "Se", "Zn", "Te", "Zn", "Se", "Zn", "Se", "Zn", "Se", "Zn", "Te", "Zn", "Se", "Zn", "Se", "Zn", "Se", "Zn", "Te"], "positions_A": [[0.0, 0.0, 1.021], [0.0, 1.413, 3.064], [1.998, 2.826, 3.064], [1.998, 4.238, 1.021], [0.0, 0.0, 5.107], [0.0, 1.413, 7.15], [1.998, 2.826, 7.15], [1.998, 4.238, 5.107], [0.0, 5.651, 1.021], [0.0, 7.064, 3.064], [1.998, 8.476, 3.064], [1.998, 9.889, 1.021], [0.0, 5.651, 5.107], [0.0, 7.064, 7.15], [1.998, 8.476, 7.15], [1.998, 9.889, 5.107], [3.996, 0.0, 1.021], [3.996, 1.413, 3.064], [5.994, 2.826, 3.064], [5.994, 4.238, 1.021], [3.996, 0.0, 5.107], [3.996, 1.413, 7.15], [5.994, 2.826, 7.15], [5.994, 4.238, 5.107], [3.996, 5.651, 1.021], [3.996, 7.064, 3.064], [5.994, 8.476, 3.064], [5.994, 9.889, 1.021], [3.996, 5.651, 5.107], [3.996, 7.064, 7.15], [5.994, 8.476, 7.15], [5.994, 9.889, 5.107]]}, "structure_after_relaxing": {"cell_A": [[7.992, 0.0, 0.0], [0.0, 11.302, 0.0], [0.0, 0.0, 8.192]], "symbols": ["Zn", "Se", "Zn", "Se", "Zn", "Se", "Zn", "Se", "Zn", "Se", "Zn", "Se", "Zn", "Se", "Zn", "Te", "Zn", "Se", "Zn", "Se", "Zn", "Se", "Zn", "Te", "Zn", "Se", "Zn", "Se", "Zn", "Se", "Zn", "Te"], "positions_A": [[0.012, -0.017, 1.024], [0.021, 1.428, 3.016], [1.998, 2.869, 3.054], [1.998, 4.226, 1.024], [0.001, 0.185, 5.12], [0.021, 1.428, 7.224], [1.998, 2.869, 7.186], [1.998, 4.224, 5.12], [0.006, 5.615, 1.024], [0.013, 7.021, 3.026], [1.998, 8.43, 2.969], [1.998, 9.877, 1.024], [0.087, 5.734, 5.12], [0.013, 7.021, 7.214], [1.998, 8.43, 7.271], [1.998, 9.875, 5.12], [3.984, -0.017, 1.024], [3.975, 1.428, 3.016], [5.994, 2.782, 2.968], [5.994, 4.231, 1.024], [3.995, 0.185, 5.12], [3.975, 1.428, 7.224], [5.994, 2.782, 7.272], [5.994, 4.219, 5.12], [3.99, 5.615, 1.024], [3.983, 7.021, 3.026], [5.994, 8.413, 2.981], [5.994, 9.879, 1.024], [3.909, 5.734, 5.12], [3.983, 7.021, 7.214], [5.994, 8.413, 7.259], [5.994, 9.877, 5.12]]}}, "second_layer": {"material": "Si0.0625Ge0.9375", "cell": "one special quasirandom structure of 32 atoms", "unstrained_a_by_Vegards_law_A": 5.637, "mean_strain_in_plane_percent": 0.25, "strain_along_growth_axis_percent": -0.15, "mean_tensile_stress_in_plane_GPa": 0.5, "mean_bond_lengths_A": {"Ge–Ge": 2.449, "Si–Ge": 2.41}, "band_gap_eV": {"HSE06": 0.819, "HSE06 with spin–orbit coupling": 0.736}, "HSE06_valleys_above_conduction_edge_eV": {"L": [0.0, 0.0, 0.05, 0.04], "Δ": [0.2, 0.2, 0.21], "Γ": [0.21], "X": [0.38, 0.36, 0.35]}, "splitting_of_top_two_valence_bands_from_its_parents_under_this_strain_eV": 0.02, "small_cells_own_highest_level_above_the_valence_edge_eV": 0.003, "structure_before_relaxing": {"cell_A": [[7.992, 0.0, 0.0], [0.0, 11.302, 0.0], [0.0, 0.0, 7.96]], "symbols": ["Ge", "Si", "Ge", "Ge", "Ge", "Ge", "Ge", "Ge", "Ge", "Ge", "Ge", "Ge", "Ge", "Ge", "Ge", "Si", "Ge", "Ge", "Ge", "Ge", "Ge", "Ge", "Ge", "Ge", "Ge", "Ge", "Ge", "Ge", "Ge", "Ge", "Ge", "Ge"], "positions_A": [[0.0, 0.0, 0.995], [0.0, 1.413, 2.985], [1.998, 2.826, 2.985], [1.998, 4.238, 0.995], [0.0, 0.0, 4.975], [0.0, 1.413, 6.965], [1.998, 2.826, 6.965], [1.998, 4.238, 4.975], [0.0, 5.651, 0.995], [0.0, 7.064, 2.985], [1.998, 8.476, 2.985], [1.998, 9.889, 0.995], [0.0, 5.651, 4.975], [0.0, 7.064, 6.965], [1.998, 8.476, 6.965], [1.998, 9.889, 4.975], [3.996, 0.0, 0.995], [3.996, 1.413, 2.985], [5.994, 2.826, 2.985], [5.994, 4.238, 0.995], [3.996, 0.0, 4.975], [3.996, 1.413, 6.965], [5.994, 2.826, 6.965], [5.994, 4.238, 4.975], [3.996, 5.651, 0.995], [3.996, 7.064, 2.985], [5.994, 8.476, 2.985], [5.994, 9.889, 0.995], [3.996, 5.651, 4.975], [3.996, 7.064, 6.965], [5.994, 8.476, 6.965], [5.994, 9.889, 4.975]]}, "structure_after_relaxing": {"cell_A": [[7.992, 0.0, 0.0], [0.0, 11.302, 0.0], [0.0, 0.0, 7.96]], "symbols": ["Ge", "Si", "Ge", "Ge", "Ge", "Ge", "Ge", "Ge", "Ge", "Ge", "Ge", "Ge", "Ge", "Ge", "Ge", "Si", "Ge", "Ge", "Ge", "Ge", "Ge", "Ge", "Ge", "Ge", "Ge", "Ge", "Ge", "Ge", "Ge", "Ge", "Ge", "Ge"], "positions_A": [[0.001, 0.023, 1.023], [0.004, 1.408, 2.99], [1.97, 2.801, 2.985], [1.993, 4.233, 0.999], [0.028, -0.001, 4.948], [0.005, 1.408, 6.961], [1.997, 2.824, 6.965], [1.993, 4.233, 4.971], [0.005, 5.656, 0.995], [0.005, 7.072, 2.989], [1.998, 8.499, 3.012], [1.993, 9.898, 0.999], [-0.0, 5.65, 4.975], [0.005, 7.072, 6.961], [1.994, 8.505, 6.937], [1.994, 9.897, 4.97], [3.995, -0.002, 0.996], [3.991, 1.408, 2.989], [6.021, 2.794, 2.989], [5.998, 4.233, 0.999], [3.968, -0.025, 4.974], [3.991, 1.407, 6.96], [5.994, 2.817, 6.961], [5.998, 4.233, 4.971], [3.991, 5.649, 0.999], [3.991, 7.071, 2.989], [5.994, 8.475, 2.986], [5.999, 9.897, 0.999], [3.996, 5.643, 4.971], [3.991, 7.072, 6.961], [5.998, 8.481, 6.964], [5.998, 9.897, 4.971]]}}, "superlattice_before_relaxing": {"cell_A": [[7.992, 0.0, 0.0], [0.0, 11.302, 0.0], [0.0, 0.0, 32.304]], "symbols": ["Zn", "Se", "Zn", "Se", "Zn", "Se", "Zn", "Se", "Zn", "Se", "Zn", "Se", "Zn", "Se", "Zn", "Te", "Zn", "Se", "Zn", "Se", "Zn", "Se", "Zn", "Te", "Zn", "Se", "Zn", "Se", "Zn", "Se", "Zn", "Te", "Zn", "Se", "Zn", "Se", "Zn", "Se", "Zn", "Se", "Zn", "Se", "Zn", "Se", "Zn", "Se", "Zn", "Te", "Zn", "Se", "Zn", "Se", "Zn", "Se", "Zn", "Te", "Zn", "Se", "Zn", "Se", "Zn", "Se", "Zn", "Te", "Ge", "Si", "Ge", "Ge", "Ge", "Ge", "Ge", "Ge", "Ge", "Ge", "Ge", "Ge", "Ge", "Ge", "Ge", "Si", "Ge", "Ge", "Ge", "Ge", "Ge", "Ge", "Ge", "Ge", "Ge", "Ge", "Ge", "Ge", "Ge", "Ge", "Ge", "Ge", "Ge", "Si", "Ge", "Ge", "Ge", "Ge", "Ge", "Ge", "Ge", "Ge", "Ge", "Ge", "Ge", "Ge", "Ge", "Si", "Ge", "Ge", "Ge", "Ge", "Ge", "Ge", "Ge", "Ge", "Ge", "Ge", "Ge", "Ge", "Ge", "Ge", "Ge", "Ge"], "positions_A": [[0.012, 11.285, 1.024], [0.021, 1.428, 3.016], [1.998, 2.869, 3.054], [1.998, 4.226, 1.024], [0.001, 0.185, 5.12], [0.021, 1.428, 7.224], [1.998, 2.869, 7.186], [1.998, 4.224, 5.12], [0.006, 5.615, 1.024], [0.013, 7.021, 3.026], [1.998, 8.43, 2.969], [1.998, 9.877, 1.024], [0.087, 5.734, 5.12], [0.013, 7.021, 7.214], [1.998, 8.43, 7.271], [1.998, 9.875, 5.12], [3.984, 11.285, 1.024], [3.975, 1.428, 3.016], [5.994, 2.782, 2.968], [5.994, 4.231, 1.024], [3.995, 0.185, 5.12], [3.975, 1.428, 7.224], [5.994, 2.782, 7.272], [5.994, 4.219, 5.12], [3.99, 5.615, 1.024], [3.983, 7.021, 3.026], [5.994, 8.413, 2.981], [5.994, 9.879, 1.024], [3.909, 5.734, 5.12], [3.983, 7.021, 7.214], [5.994, 8.413, 7.259], [5.994, 9.877, 5.12], [0.012, 11.285, 9.216], [0.021, 1.428, 11.208], [1.998, 2.869, 11.246], [1.998, 4.226, 9.216], [0.001, 0.185, 13.312], [0.021, 1.428, 15.416], [1.998, 2.869, 15.378], [1.998, 4.224, 13.312], [0.006, 5.615, 9.216], [0.013, 7.021, 11.218], [1.998, 8.43, 11.161], [1.998, 9.877, 9.216], [0.087, 5.734, 13.312], [0.013, 7.021, 15.406], [1.998, 8.43, 15.463], [1.998, 9.875, 13.312], [3.984, 11.285, 9.216], [3.975, 1.428, 11.208], [5.994, 2.782, 11.16], [5.994, 4.231, 9.216], [3.995, 0.185, 13.312], [3.975, 1.428, 15.416], [5.994, 2.782, 15.464], [5.994, 4.219, 13.312], [3.99, 5.615, 9.216], [3.983, 7.021, 11.218], [5.994, 8.413, 11.173], [5.994, 9.879, 9.216], [3.909, 5.734, 13.312], [3.983, 7.021, 15.406], [5.994, 8.413, 15.451], [5.994, 9.877, 13.312], [0.001, 0.023, 17.407], [0.004, 1.408, 19.374], [1.97, 2.801, 19.369], [1.993, 4.233, 17.383], [0.028, 11.301, 21.332], [0.005, 1.408, 23.345], [1.997, 2.824, 23.349], [1.993, 4.233, 21.355], [0.005, 5.656, 17.379], [0.005, 7.072, 19.373], [1.998, 8.499, 19.396], [1.993, 9.898, 17.383], [7.992, 5.65, 21.359], [0.005, 7.072, 23.345], [1.994, 8.505, 23.321], [1.994, 9.897, 21.354], [3.995, 11.3, 17.379], [3.991, 1.408, 19.373], [6.021, 2.794, 19.373], [5.998, 4.233, 17.383], [3.968, 11.277, 21.358], [3.991, 1.407, 23.344], [5.994, 2.817, 23.345], [5.998, 4.233, 21.355], [3.991, 5.649, 17.383], [3.991, 7.071, 19.373], [5.994, 8.475, 19.369], [5.999, 9.897, 17.383], [3.996, 5.643, 21.355], [3.991, 7.072, 23.345], [5.998, 8.481, 23.348], [5.998, 9.897, 21.355], [0.001, 0.023, 25.367], [0.004, 1.408, 27.334], [1.97, 2.801, 27.329], [1.993, 4.233, 25.343], [0.028, 11.301, 29.291], [0.005, 1.408, 31.305], [1.997, 2.824, 31.309], [1.993, 4.233, 29.315], [0.005, 5.656, 25.339], [0.005, 7.072, 27.333], [1.998, 8.499, 27.356], [1.993, 9.898, 25.343], [7.992, 5.65, 29.319], [0.005, 7.072, 31.305], [1.994, 8.505, 31.281], [1.994, 9.897, 29.314], [3.995, 11.3, 25.339], [3.991, 1.408, 27.333], [6.021, 2.794, 27.333], [5.998, 4.233, 25.343], [3.968, 11.277, 29.318], [3.991, 1.407, 31.304], [5.994, 2.817, 31.305], [5.998, 4.233, 29.315], [3.991, 5.649, 25.343], [3.991, 7.071, 27.333], [5.994, 8.475, 27.329], [5.999, 9.897, 25.343], [3.996, 5.643, 29.315], [3.991, 7.072, 31.305], [5.998, 8.481, 31.308], [5.998, 9.897, 29.315]]}, "superlattice_after_relaxing": {"cell_A": [[7.992, 0.0, 0.0], [0.0, 11.302, 0.0], [0.0, 0.0, 32.304]], "symbols": ["Zn", "Se", "Zn", "Se", "Zn", "Se", "Zn", "Se", "Zn", "Se", "Zn", "Se", "Zn", "Se", "Zn", "Te", "Zn", "Se", "Zn", "Se", "Zn", "Se", "Zn", "Te", "Zn", "Se", "Zn", "Se", "Zn", "Se", "Zn", "Te", "Zn", "Se", "Zn", "Se", "Zn", "Se", "Zn", "Se", "Zn", "Se", "Zn", "Se", "Zn", "Se", "Zn", "Te", "Zn", "Se", "Zn", "Se", "Zn", "Se", "Zn", "Te", "Zn", "Se", "Zn", "Se", "Zn", "Se", "Zn", "Te", "Ge", "Si", "Ge", "Ge", "Ge", "Ge", "Ge", "Ge", "Ge", "Ge", "Ge", "Ge", "Ge", "Ge", "Ge", "Si", "Ge", "Ge", "Ge", "Ge", "Ge", "Ge", "Ge", "Ge", "Ge", "Ge", "Ge", "Ge", "Ge", "Ge", "Ge", "Ge", "Ge", "Si", "Ge", "Ge", "Ge", "Ge", "Ge", "Ge", "Ge", "Ge", "Ge", "Ge", "Ge", "Ge", "Ge", "Si", "Ge", "Ge", "Ge", "Ge", "Ge", "Ge", "Ge", "Ge", "Ge", "Ge", "Ge", "Ge", "Ge", "Ge", "Ge", "Ge"], "positions_A": [[0.004, 11.263, 0.964], [0.019, 1.294, 3.042], [1.996, 2.722, 3.068], [1.998, 4.139, 1.044], [-0.003, 0.045, 5.13], [0.019, 1.289, 7.224], [1.996, 2.725, 7.17], [1.997, 4.088, 5.12], [0.012, 5.614, 0.947], [0.018, 6.866, 3.059], [1.997, 8.271, 2.928], [1.999, 9.785, 0.996], [0.085, 5.594, 5.145], [0.012, 6.891, 7.218], [1.997, 8.299, 7.232], [1.996, 9.738, 5.075], [3.991, 11.267, 0.98], [3.974, 1.295, 3.055], [5.992, 2.64, 2.93], [5.992, 4.144, 0.988], [3.996, 0.044, 5.139], [3.975, 1.291, 7.227], [5.993, 2.647, 7.238], [5.994, 4.083, 5.086], [3.983, 5.62, 0.941], [3.976, 6.866, 3.057], [5.993, 8.236, 2.969], [5.992, 9.776, 1.045], [3.909, 5.594, 5.143], [3.982, 6.891, 7.218], [5.993, 8.281, 7.232], [5.993, 9.736, 5.089], [0.014, 11.148, 9.21], [0.02, 1.287, 11.203], [1.998, 2.724, 11.212], [1.997, 4.085, 9.192], [-0.0, 0.024, 13.3], [0.017, 1.361, 15.382], [1.998, 2.868, 15.406], [1.999, 4.087, 13.253], [0.009, 5.477, 9.209], [0.013, 6.886, 11.205], [1.997, 8.295, 11.128], [1.997, 9.739, 9.184], [0.084, 5.579, 13.288], [0.015, 6.944, 15.366], [1.993, 8.415, 15.543], [1.999, 9.722, 13.286], [3.981, 11.146, 9.209], [3.976, 1.287, 11.198], [5.994, 2.645, 11.121], [5.993, 4.096, 9.183], [3.996, 0.025, 13.292], [3.979, 1.36, 15.367], [5.993, 2.777, 15.528], [5.992, 4.073, 13.274], [3.986, 5.477, 9.209], [3.982, 6.886, 11.207], [5.994, 8.276, 11.128], [5.994, 9.745, 9.184], [3.911, 5.584, 13.294], [3.982, 6.946, 15.379], [6.0, 8.396, 15.503], [5.993, 9.725, 13.266], [0.005, 0.045, 17.509], [0.004, 1.565, 19.385], [1.97, 2.952, 19.382], [1.993, 4.277, 17.329], [0.029, 11.441, 21.338], [0.005, 1.555, 23.347], [1.998, 2.972, 23.37], [1.994, 4.376, 21.371], [0.005, 5.67, 17.5], [0.004, 7.247, 19.378], [1.999, 8.667, 19.449], [1.99, 9.936, 17.369], [7.991, 5.793, 21.354], [0.007, 7.215, 23.345], [1.994, 8.648, 23.356], [1.995, 10.043, 21.402], [3.993, 11.32, 17.474], [3.995, 1.565, 19.375], [6.024, 2.949, 19.42], [5.999, 4.274, 17.374], [3.968, 11.42, 21.361], [3.991, 1.556, 23.347], [5.995, 2.963, 23.377], [5.998, 4.376, 21.394], [3.991, 5.66, 17.511], [3.993, 7.246, 19.379], [5.994, 8.652, 19.398], [6.004, 9.938, 17.326], [3.997, 5.787, 21.35], [3.991, 7.215, 23.345], [5.999, 8.623, 23.377], [5.998, 10.042, 21.393], [0.002, 0.165, 25.366], [0.005, 1.55, 27.328], [1.97, 2.942, 27.354], [1.994, 4.378, 25.367], [0.032, 11.459, 29.283], [0.001, 1.43, 31.375], [1.997, 2.828, 31.233], [1.993, 4.387, 29.34], [0.005, 5.799, 25.338], [0.005, 7.208, 27.333], [1.999, 8.632, 27.375], [1.994, 10.04, 25.37], [7.991, 5.804, 29.327], [0.007, 7.113, 31.384], [1.995, 8.519, 31.163], [1.994, 10.058, 29.312], [3.995, 11.444, 25.341], [3.992, 1.55, 27.333], [6.023, 2.933, 27.351], [5.999, 4.378, 25.368], [3.966, 11.435, 29.323], [3.995, 1.433, 31.393], [5.994, 2.824, 31.196], [5.999, 4.388, 29.322], [3.992, 5.792, 25.341], [3.992, 7.207, 27.331], [5.994, 8.612, 27.355], [5.999, 10.04, 25.369], [3.997, 5.795, 29.317], [3.989, 7.115, 31.372], [5.997, 8.501, 31.212], [6.0, 10.062, 29.328]]}, "run_times": ["r²SCAN+rVV10 relaxation of a strained layer in VASP, 2 runs (32 atoms): 1,874 to 1,938 s each on 16 vCPUs (AMD EPYC, Intel Xeon).", "r²SCAN and HSE06 levels of a strained layer in VASP, 2 runs (32 atoms): 2,118 to 3,220 s each on 16 vCPUs (AMD EPYC, Intel Xeon).", "r²SCAN levels of a strained layer, without and with spin–orbit coupling, in VASP, 2 runs (32 atoms): 1,017 to 1,085 s each on 16 vCPUs (AMD EPYC, Intel Xeon).", "r²SCAN relaxation of the superlattice in VASP (128 atoms): 3,170 s on 60 vCPUs (AMD EPYC)."]}